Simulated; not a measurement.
{"formula": "Ba2GeSi", "space_group": "P2_1/m", "property": "relaxed structure and formation energy", "method": {"name": "r²SCAN", "program": "dft", "known_error": "On alloys and other crystals with few anions or none in our tests, it missed measured formation enthalpies by 0.05 eV per atom and volumes by 1.5% on average. Its competing phases and elements may have used any of our builds. Put on one zero, their energies agreed within 0.13 meV per atom in nine of ten, but about one magnetic run in fifty ended in another state."}, "notes": ["A learned potential took the relaxation's first steps, and DFT finished it. No distortion of lower symmetry was looked for, except any that an order of spins or orbitals brings, so the crystal may be unstable against one.", "The hull is built from a list of measured and predicted phases of these elements, in the same method. Most of those were relaxed by a learned potential and then loosely by DFT, which in a few left the potential's cell as it was.", "The states at the Fermi level are averaged over about 0.1 eV.", "A label such as Ba1 counts that element's sites, in the structure's order.", "The formation energy is relative to bcc Ba, diamond Ge and diamond Si."], "structure": {"cell": {"a": 6.542, "b": 4.232, "c": 9.707, "beta": 105.6}, "sites": [["Ba", "2e", 0.2049, 0.25, 0.4298], ["Ba", "2e", 0.7086, 0.25, 0.9323], ["Ge", "2e", 0.6569, 0.25, 0.2811], ["Si", "2e", 0.1614, 0.25, 0.7798]], "relaxed_in": "r²SCAN", "before_relaxation": {"source": "a calculated one from the Alexandria database", "space_group": "P2_1/m", "cell": {"a": 6.617, "b": 4.244, "c": 9.748, "beta": 106.31}, "sites": [["Ba", "2e", 0.2053, 0.25, 0.4288], ["Ba", "2e", 0.7105, 0.25, 0.9325], ["Ge", "2e", 0.6565, 0.25, 0.281], ["Si", "2e", 0.1614, 0.25, 0.78]]}}, "values": {"formation_energy_eV_per_atom": -0.619, "energy_above_hull_meV_per_atom": 6, "cohesive_energy_eV_per_atom": 3.77, "band_gap_eV": 0.0, "states_at_fermi_level_per_eV_per_atom": 0.23, "unenhanced_sommerfeld_coefficient_mJ_per_K2_per_mol_of_atoms": 0.54, "density_g_per_cm3": 4.82, "volume_Å3_per_atom": 32.35, "magnetic_order": "none", "dimensions_of_bonding": 3, "is_polar": false, "nearest_neighbours_Å": {"Ge–Si": 2.57, "Ba–Si": 3.42}, "neighbours": {"Ba1": "3 Si (2 at 3.43 and 1 at 3.48 Å), 4 Ge (2 at 3.44, 1 at 3.49 and 1 at 3.62 Å) and 8 Ba at 3.93 to 4.29 Å", "Ba2": "4 Si (2 at 3.42, 1 at 3.49 and 1 at 3.65 Å), 3 Ge (2 at 3.44 and 1 at 3.49 Å) and 8 Ba at 3.95 to 4.27 Å", "Ge": "2 Si at 2.57 Å (111° apart) and 7 Ba (4 at 3.44, 2 at 3.49 and 1 at 3.62 Å)", "Si": "2 Ge at 2.57 Å (111° apart) and 7 Ba at 3.42 to 3.65 Å"}, "lowest_mixture_of_other_formulas": [{"formula": "BaGe", "space_group": "Cmcm", "share_of_atoms": 0.5, "formation_energy_eV_per_atom": -0.719, "structure_is_from": "the Materials Project"}, {"formula": "BaSi", "space_group": "Cmcm", "share_of_atoms": 0.5, "formation_energy_eV_per_atom": -0.531, "structure_is_from": "the Materials Project"}], "energy_above_that_mixture_meV_per_atom": 6}, "notes_on_the_results": {"notes": ["Another structure of this formula, one from OQMD in space group Amm2, is level with the crystal, and has nearly the same volume.", "No moments survive from a start with parallel spins.", "It has no gap, as the valence and conduction bands overlap, by at least 0.32 eV."]}, "run_times": {"relaxation_and_ground_state": ["The learned potential PET-MAD, first guess at the structure, which DFT may not use (8 atoms): 11 s on 4 vCPUs (AMD EPYC).", "r²SCAN single point, 2 runs (8 atoms): 9 s (140 k-points, light settings) and 10 s (36 k-points, spin-polarised) on 4 vCPUs (AMD EPYC).", "r²SCAN single point, 2 runs (8 atoms): 7 s (140 k-points, spin-polarised, light settings) and 8 s (336 k-points) on 16 vCPUs.", "r²SCAN relaxation (8 atoms, 144 k-points, 4 steps): 10 s on 16 vCPUs (Intel Xeon).", "r²SCAN single point with band energies, 2 runs (8 atoms, 180 k-points): 5 s (bands at 59 k-points) and 8 s (bands at 252 k-points) on 16 vCPUs (AMD EPYC).", "r²SCAN single point with band energies (8 atoms, 180 k-points, bands at 15 k-points): 14 s on 4 vCPUs (AMD EPYC).", "Together these used 13 vCPU-minutes."]}}